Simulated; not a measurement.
{"formula": "SrLa2O4", "space_group": "Fd-3m", "property": "lattice thermal conductivity", "of": {"temperature_K": 600}, "method": {"name": "the phonons' Boltzmann equation with three-phonon, four-phonon and isotope scattering, and wave-like tunnelling between branches, on forces from r²SCAN", "program": "The DFT code, phono3py 4.13 and FourPhonon 1.3, with our own scripts for the force constants", "known_error": "In our test of r²SCAN near 300 K on 7 crystals with such strongly damped phonons, it was typically a factor of 1.4 from the measured value, and mostly too low."}, "notes": ["The crystal is taken as perfectly ordered, and any mixing of its elements on one kind of site, as in a solid solution, would usually lower the conductivity, and greatly if their masses differ widely.", "The conductivity is a mean over directions, for the perfect lattice as it is at 0 K, whether or not that survives to this temperature.", "The force constants were fitted to the forces in 44 randomly displaced supercells, with Born charges found by perturbation theory with r²SCAN.", "The strongest bonds set the cubic forces' share, which says little of a loosely held atom.", "The carriers' medians are weighted by the heat that each mode carries, and that of the free path needn't be the product of the other two. These medians follow whichever modes still carry the heat, so more scattering can raise them.", "Branches are counted from the lowest at each wavevector.", "The phonons' mesh has 729 wavevectors, and a listed mode's share of the heat is that of all its equivalent wavevectors together. The modes nearest Γ also stand for the longer waves that the mesh misses, so their shares, and those of the lowest frequencies, depend on the mesh.", "Tunnelling between branches is in the conductivity, and is left out of the shares of the heat and of the medians.", "The grains' walls are taken to scatter every phonon.", "Wavevectors q are in the reciprocal axes of the conventional cell.", "The remaining notes are on the crystal's structure and ground state.", "The gap in r²SCAN is typically 20 to 30% too narrow, by our tests."], "caution": "Some of these results are doubtful; see the notes after them.", "structure": {"origin_choice": 2, "cell": {"a": 10.321}, "sites": [["Sr", "8a", 0.125, 0.125, 0.125], ["La", "16d", 0.5, 0.5, 0.5], ["O", "32e", 0.264, 0.264, 0.264]], "relaxed_in": "r²SCAN", "starting_structure": "a calculated one from the Materials Project"}, "values": {"conductivity_W_per_m_K": 3.9, "isotopically_pure_conductivity_W_per_m_K": 3.9, "conductivity_in_100_nm_grains_W_per_m_K": 2.5, "frequency_below_which_heat_is_carried_in_100_nm_grains_cm-1": {"50%": 56, "90%": 134}, "percent_of_heat_by_the_lowest_three_branches_in_100_nm_grains": 66, "lattice_thermal_diffusivity_mm2_per_s": 1.9, "isochoric_heat_capacity_MJ_per_m3_K": 2.04, "heat_carriers": {"median_free_path_nm": 41, "median_speed_km_per_s": 2.4, "median_lifetime_ps": 17, "percent_of_heat_capacity_that_carries_half_the_heat": 0.64}, "frequency_below_which_heat_is_carried_cm-1": {"50%": 41, "90%": 105}, "percent_of_heat_by_frequency_cm-1": {"0 to 20": 16, "20 to 40": 33, "40 to 60": 20, "60 to 80": 12, "80 to 100": 7, "100 to 120": 4, "120 to 140": 3, "140 to 160": 1, "over 160": 4}, "percent_of_heat_by_branch": {"1": 26, "2": 31, "3": 21, "4": 2, "5": 3, "6": 6, "7 to 42": 12}, "modes_that_carry_the_most_heat": [{"branch": 3, "at": "q = (1/9, 1/9, 1/9)", "equivalent_wavevectors": 8, "frequency_cm-1": 33, "speed_km_per_s": 5.3, "lifetime_ps": 40, "percent_of_heat": 9.6}, {"branch": 2, "at": "q = (1/9, 1/9, 1/9)", "equivalent_wavevectors": 8, "frequency_cm-1": 15, "speed_km_per_s": 2.3, "lifetime_ps": 110, "percent_of_heat": 5.0}, {"branch": 1, "at": "q = (1/9, 1/9, 1/9)", "equivalent_wavevectors": 8, "frequency_cm-1": 15, "speed_km_per_s": 2.3, "lifetime_ps": 110, "percent_of_heat": 5.0}, {"branch": 3, "at": "q = (2/9, 0, 0)", "equivalent_wavevectors": 6, "frequency_cm-1": 36, "speed_km_per_s": 4.9, "lifetime_ps": 30, "percent_of_heat": 4.5}, {"branch": 1, "at": "q = (1/3, 1/9, 1/9)", "equivalent_wavevectors": 24, "frequency_cm-1": 30, "speed_km_per_s": 2.7, "lifetime_ps": 33, "percent_of_heat": 4.3}, {"branch": 2, "at": "q = (2/9, 2/9, 0)", "equivalent_wavevectors": 12, "frequency_cm-1": 28, "speed_km_per_s": 2.8, "lifetime_ps": 49, "percent_of_heat": 3.8}, {"branch": 1, "at": "q = (2/9, 0, 0)", "equivalent_wavevectors": 6, "frequency_cm-1": 20, "speed_km_per_s": 2.7, "lifetime_ps": 71, "percent_of_heat": 3.1}, {"branch": 2, "at": "q = (2/9, 0, 0)", "equivalent_wavevectors": 6, "frequency_cm-1": 20, "speed_km_per_s": 2.7, "lifetime_ps": 71, "percent_of_heat": 3.1}], "heat_capacity_weighted_anharmonic_linewidth_percent_of_frequency": 5.9, "cubic_forces_at_classical_thermal_displacements_percent_of_harmonic": 23, "four_phonon_percent_of_heat_carrying_phonons_scattering": 9, "tunnelling_percent_of_conductivity": 11}, "ground_state": {"method": "r²SCAN", "program": "dft", "energy_above_hull_meV_per_atom": 72, "magnetic_order": "none"}, "notes_on_the_results": {"notes": ["The conductivity would be 10% higher without four-phonon scattering, and 1% lower in the relaxation-time approximation.", "Our own correction for the longest sound waves, which phono3py's mesh samples poorly, gives 13% of the conductivity.", "Tunnelling isn't calculated again for the mean values without four-phonon scattering, with one isotope of each element and in grains, but is held at 0.42 W/(m K).", "By the fitted force constants, the lowest optical mode at Γ is 60 cm⁻¹, with 96% of its kinetic energy on La; and the lowest mode of the waves that double the cell, at L, is 51 cm⁻¹, moving the atoms mostly across the wavevector, with 77% of its kinetic energy on La and 13% on O.", "At 600 K its phonons are strongly damped. Heat then also shifts their frequencies, which is left out, and can change the value by a third or more.", "A separate calculation of its harmonic spectrum, by frozen waves, found no imaginary mode at its own wavevectors.", "The remaining notes are on the crystal's structure and ground state.", "Another structure of this formula, one from the Materials Project in space group Pnma, lies 30 meV per atom below the crystal."]}, "run_times": {"this_property": ["Drawing of randomly displaced supercells: 1 s on 4 vCPUs (AMD EPYC).", "r²SCAN single point, 34 runs: from 15 s (42 atoms, 4 k-points) to 36 s (56 atoms, 4 k-points) on 4 vCPUs (AMD EPYC), summing to 13 min.", "r²SCAN single point, 14 runs: from 12 s (42 atoms, 9 k-points) to 27 s (70 atoms, 2×2×2 k-mesh) on 16 vCPUs (AMD EPYC), summing to 4.2 min.", "r²SCAN DFPT permittivity and Born charges with their ground state (14 atoms, 4×4×4 k-mesh, further k-points of its own for the field's response): 9 s on 16 vCPUs (AMD EPYC).", "phono3py and FourPhonon, phonon Boltzmann transport with three-phonon scattering and randomly sampled four-phonon processes, after a fit of force constants to given forces (14 atoms, 729 three-phonon q-points): 88 s on 16 vCPUs (AMD EPYC).", "Together these used 2.4 vCPU-hours."]}}